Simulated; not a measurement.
{"formula": "CaGa4", "space_group": "I4/mmm", "property": "surface energy and work function", "of": {"face": "(0 0 1)", "termination": "half a plane of Ca, with Ga at 1.22 Å beneath it as cut"}, "method": {"name": "r²SCAN on a slab", "program": "dft", "known_error": "In our r²SCAN tests, work functions were 0.2 eV too low on average and up to 0.7 (37 faces of 16 crystals), and five elements' mean surface energies within 21% of measurement; compounds' are untested."}, "notes": ["The surface stress is rough: in our test on one face of a metal, it went from 0.8 to 1.9 N/m with the mesh and the thickness.", "The cut leaves half of one plane on each side, and a face that ends in a whole plane can have very different values.", "The cut breaks 42.9 Ca–Ga (3.29 to 3.42 Å) and 5.4 Ga–Ga (2.45 Å) bonds per nm², for the two new faces together.", "The slab is bare and stoichiometric. A learned potential (PET-OMat) chose its cut and starting positions, from which r²SCAN relaxed it. A reconstruction may have been missed, and no other thickness was tried."], "structure": {"cell": {"a": 4.321, "c": 10.627}, "sites": [["Ca", "2a", 0, 0, 0], ["Ga", "4d", 0, 0.5, 0.25], ["Ga", "4e", 0, 0, 0.385]], "relaxed_in": "r²SCAN", "starting_structure": "a calculated one from the Materials Project", "slab": {"atoms": 30, "thickness_A": 15.9, "surface_cell": {"a": 4.32, "b": 8.64, "gamma": 90.0}}}, "values": {"surface_energy_J_per_m2": 0.93, "work_function_eV": 3.53, "tensile_surface_stress_averaged_over_directions_N_per_m": 2.3, "outer_atoms_move_out_from_slab_middle_A": {"Ca": -0.31}}, "ground_state": {"method": "r²SCAN", "program": "dft", "energy_above_hull_meV_per_atom": 0, "magnetic_order": "none"}, "notes_on_the_results": {"notes": ["Another cut of this face gives 0.95 J/m², as the mean of its two sides."]}, "run_times": {"this_property": ["The learned potential PET-OMat, first guess at the structure, which DFT may not use (5 atoms): 7 s on 4 vCPUs (AMD EPYC).", "The learned potential PET-OMat, screening and relaxations of candidate slabs, 3 runs (at most 112 atoms): from 41 s (1 face) to 2.9 min (12 faces) on 16 vCPUs (Intel Xeon), summing to 4.8 min.", "r²SCAN relaxation in a fixed cell, 5 runs (cell with vacuum): from 40 s (30 atoms, 36 k-points, 5 steps) to 63 s (40 atoms, 36 k-points, 5 steps) on 16 vCPUs (AMD EPYC), summing to 4.2 min.", "r²SCAN single point, 7 runs: from 10 s (10 atoms, 1,105 k-points) to 55 s (40 atoms, 65 k-points, cell with vacuum) on 16 vCPUs (AMD EPYC), summing to 4.1 min.", "r²SCAN single point, 3 runs (5 atoms): from 17 s (13×13×13 k-mesh) to 60 s (2,025 k-points) on 4 vCPUs (AMD EPYC), summing to 2.1 min.", "Together these used 3.6 vCPU-hours.", "These runs were for 5 cuts of its faces together."]}}